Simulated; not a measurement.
{"formula": "Sc2Ni6Si", "space_group": "P-3m1", "property": "electric field gradients and quadrupole couplings", "method": {"name": "r²SCAN", "program": "our DFT code", "known_error": "In our tests on 74 crystals, 83 quadrupole couplings of various elements lay typically 10% from the measured ones, and within 25% four times in five, though small ones can be far off."}, "notes": ["The gradients are for atoms at rest. Vzz is the tensor's principal value of largest size. A coupling is the size of eQVzz/h, for the isotope's tabulated quadrupole moment Q (Stone, IAEA, INDC(NDS)-0833, 2021).", "The gradient at Ni is less sure than the known error says. In our repeats of gradients over 0.3 × 10²¹ V/m² that passed our other checks, our DFT code's and VASP's sizes differed by over a quarter at 17 of 48 sites of Ni and 12 of 44 of Ir, against 4% of all others."], "caution": "Some of these results are doubtful; see the notes after them.", "values": {"sites": {"Sc": {"Vzz_1e21_V_per_m2": 0.57, "asymmetry": 0.0, "Vzz_axis": "along c", "isotope": "45Sc", "quadrupole_coupling_size_MHz": 3.04, "highest_NQR_line_MHz": 0.651}, "Ni": {"Vzz_1e21_V_per_m2": -2.97, "asymmetry": 0.14, "isotope": "61Ni", "quadrupole_coupling_size_MHz": 11.6, "highest_NQR_line_MHz": 5.84}, "Si": {"Vzz_1e21_V_per_m2": -2.79, "asymmetry": 0.0}}}, "structure": {"cell": {"a": 5.002, "c": 5.318}, "sites": [["Sc", "2d", "1/3", "2/3", 0.158], ["Ni", "6i", 0.1727, 0.8273, 0.679], ["Si", "1a", 0, 0, 0]], "relaxed_in": "r²SCAN", "starting_structure": "a calculated one from the Alexandria database"}, "ground_state": {"method": "r²SCAN", "program": "our DFT code", "energy_above_hull_meV_per_atom": 45, "magnetic_order": "none"}, "notes_on_the_results": {"notes": ["At Ni and Si, a coarser mesh of k-points may change the gradient by up to a quarter, or by 0.04 × 10²¹ V/m² where it is small.", "The remaining notes are on the crystal's structure and ground state.", "Another structure of this formula, one from Alexandria in space group C2/m, lies 8 meV per atom below the crystal."]}, "run_times": {"this_property": ["Our DFT code, r²SCAN single point with electric field gradients, 2 runs (9 atoms): 12 s (3,888 k-points) and 13 s (1,764 k-points) on 16 vCPUs (AMD EPYC)."]}}